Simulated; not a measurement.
{"formula": "Ag2Sb3S6", "space_group": "C2/m", "property": "plasma frequency and Fermi velocity", "method": {"name": "r²SCAN", "program": "The DFT code and BoltzTraP2 26.3.1", "known_error": "In our tests on 28 metals, its plasma frequencies missed the measured ones by 13% in the median and were mostly too high, most of all in the magnets Fe and FeSn, at 1.7 and 2.6 times the measured."}, "notes": ["BoltzTraP2 interpolated the bands from 256 irreducible k-points. The sums over the Fermi surface are at 300 K, without spin–orbit coupling. The plasma frequency is Drude's, unscreened. All electrons are taken to have one mean free path λ, which isn't calculated. Correlations that make electrons heavier are left out."], "structure": {"cell": {"a": 6.756, "b": 11.641, "c": 6.748, "beta": 110.88}, "sites": [["Ag", "4g", 0, 0.1657, 0], ["Sb", "2c", 0, 0, 0.5], ["Sb", "4h", 0, 0.3325, 0.5], ["S", "4i", 0.2342, 0, 0.2455], ["S", "8j", 0.2497, 0.1718, 0.7449]], "relaxed_in": "r²SCAN", "starting_structure": "a calculated one from the Alexandria database"}, "values": {"plasma_frequency_eV": 2.75, "rms_fermi_velocity_1e5_m_per_s": 3.85, "resistivity_times_mean_free_path_1e-16_ohm_m2": 26.4, "lowest_plasma_frequency_eV": 2.42, "highest_plasma_frequency_eV": 3.02, "resistivity_times_mean_free_path_along_best_axis_1e-16_ohm_m2": 21.5, "resistivity_times_mean_free_path_along_worst_axis_1e-16_ohm_m2": 32.8}, "ground_state": {"method": "r²SCAN", "program": "dft", "energy_above_hull_meV_per_atom": 63, "magnetic_order": "none"}, "notes_on_the_results": {"notes": ["The plasma frequency is 3.02 eV at 4° from a, 2.78 along b and 2.42 at 4° from the normal to the ab plane, with a root mean square of 2.75. On their own k-mesh, these sums have 0.44 states per eV and atom at the Fermi level.", "The resistivity times λ is 21.5 × 10⁻¹⁶ Ω m² at 3° from a, 27.3 along b and 32.8 at 3° from the normal to the ab plane, with a harmonic mean of 26.4."]}, "run_times": {"this_property": ["r²SCAN single point with band energies, 3 runs (11 atoms, 192 k-points): from 11 s (bands at 86 k-points) to 26 s (bands at 320 k-points) on 16 vCPUs (AMD EPYC), summing to 55 s.", "BoltzTraP2, band interpolation and Boltzmann transport, 2 runs (11 atoms, 3 bands): 5 s (86 irreducible k-points) and 5 s (256 irreducible k-points) on 4 vCPUs (AMD EPYC).", "Together these used 15 vCPU-minutes."]}}